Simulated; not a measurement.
{"title": "A matched pair for the selective deposition of Al₂O₃: AlMe₃, with AcOH as the inhibitor, on Cu(111) and on Al₂O₃", "precursor": "AlMe₃ [trimethylaluminium]", "inhibitor": "AcOH [acetic acid]", "co-reactant": "H₂O [water]", "series": ["Selective deposition: AlMe₃ [trimethylaluminium], after each inhibitor, on two surfaces. The first is bare Cu(111), and the second is amorphous Al₂O₃ with 7.2 OH per nm²"], "method": "Plane-wave PAW DFT, on periodic slabs. Learned potentials quenched any glass and proposed the poses and paths, and r²SCAN+rVV10 refined the lowest, so it gives the structures, bond lengths and charges. The other functionals' energies are single points on those structures, with hybrids only where the slab has a gap. A lower pose or path may exist, and only a few sorts of first reaction were searched. On a layer those were up to three sorts at what is left of the surface, and one attack on the inhibitor.", "known_errors": "Such calculations failed our test of whether they predict a measured selectivity. A kinetic rule, which we fixed beforehand, turned their energies into a call of growth on one surface, on the other, or with no selectivity. It was right for 22 of 50 published cases (44%), where always saying “no selectivity” is right for 25. Of the 25 selective cases it got 6 and had 3 backwards, and it called 9 of the other 25 selective. Where all the functionals agreed it was right for 19 of 38. On 24 further cases it got 11, as does that same guess. This tests the slabs, the energies and that rule together, and says nothing of any one energy's accuracy. The simpler comparisons of rates that are given here weren't tested themselves, and neither they nor the methods' agreement should be read as a forecast of whether or where a film grows. Each surface is one small, ideal patch, which is taken to stay as it is. A rate is that of the most reactive site that was found, however scarce, so a face with few such sites can seem as reactive as one with many. Steps, grain boundaries, dirt, later reactions, the precursor's decomposition in the gas and the growth of nuclei are left out, so a ratio of first steps' rates isn't a film's selectivity. This method's transition states missed our check against measurements: r²SCAN+rVV10 put 18 of 19, mostly of small molecules on silicon and metals, lower against the gas than experiments do, and was off by 0.38 eV on average (76% of their mean size, or 3.7 decades in a rate at 250 °C), and rev-vdW-DF2 by 0.30 eV (59%). A second check judged r²SCAN+rVV10's mean errors by pass marks that we fixed beforehand. Its measurements are mostly of small molecules, and its desorptions mostly of weakly bound ones, near 200 K. The 55 free-energy barriers to desorption from metals were 22% off, mostly too high, which passes, but is no better than guessing one value for all (rev-vdW-DF2 was 30% off, mostly too low, and misses). Without Au and Ag r²SCAN+rVV10's error is 32%, which would miss. The 31 on bare oxides and graphite were 18% off, which passes (rev-vdW-DF2 was 29% off, and misses). The 20 prefactors of desorption were 1.5 decades off, mostly too high, which only just passes, but is no better than guessing one value for all. The 16 free-energy barriers to a first reaction on metals were 26% off, mostly too low, which misses (rev-vdW-DF2 was 26% off, mostly too low, and misses). The 14 free-energy barriers to a layer's decomposition on metals were 51% off, mostly too high, which misses, and is no better than guessing one value for all (rev-vdW-DF2 was 50% off, and misses). The worst was four times too high, in a perfect layer that left its fragments no free site, and 3 more layers gave no value. The 10 chances that a precursor reacts at a collision were 4.2 decades off, too high in 8, which misses, and is no better than guessing one value for all (rev-vdW-DF2 was 4.0 decades off, too high in 8, and misses). About half of those references are our estimates from the dose that saturates a face, whereas the calculation is for its best site. The 12 chances that H₂ or CH₄ reacts at a collision with a metal were 1.6 decades off, too high in 12, which passes (rev-vdW-DF2 was 1.0 decades off, too high in 10, and passes). The 43 full layers' densities were 27% off, which misses. On metals the outcome was right for 42 of 43 molecules that react on heating, and 18 of 27 that leave whole, which misses. Another 5 of its slowest cases hadn't ended. No rate was checked for a precursor of Mo, Ru or Hf, on a native oxide, or for any precursor on a layer. The Al₂O₃ slab isn't in its lowest form. The values here count from the slab as it was prepared, unless they say otherwise.", "definitions": "Energies are electronic ones, in eV, with no zero-point term. A binding energy, a top and a reaction energy count from the surface and the molecule apart, and are negative where they lie lower. A reaction's top is its highest saddle, or what stands in for one, and its products may lie higher still. Its barrier is that top above the whole molecule's bound state, as it's given. No barrier was searched between that state and the gas or a path's start, so the desorption barrier is taken as the binding's size. A reaction's values are those of the site where its path was followed, and its product may lie lower at another. A table of the fastest reaction's rates takes each method's own fastest at each temperature. But on a layer each reaction's way in from the gas was followed too, and gives the top where it's the harder step. A layer's loss counts from the intact layer, with any co-reactant apart. It's that of one of the better-held molecules, so a weaker one may go sooner, and the last ones later. A method that has no value for it is given r²SCAN+rVV10's in the fates. Those and the uptakes are a freshly dosed layer's, before any co-reactant. A star marks what is bound to the surface, and ·H a molecule or ligand that has taken up a hydrogen.", "rates": {"about": "Rates are by transition-state theory, from each named method's energies on r²SCAN+rVV10's structures, with a value for each temperature. The spread is the range of the methods' logarithms. rev-vdW-DF2 and optB88-vdW are close kin, so their agreement shows little. Gases are ideal, with their translation, rigid rotation, symmetry number and spin. Calculated vibrations are r²SCAN+rVV10's harmonic ones, of the whole molecule and of the surface's light atoms that it engages. A small imaginary one counts as real, and any under 50 cm⁻¹ is raised to that. Estimated vibrations come from a rule of ours, which turns a gas's rigid motions into soft vibrations and is fitted to calculated ones, so their prefactors are only typical ones. On 919 calculated states, most of them outside that fit, it misses the free energy's thermal part by 12% on average (about 13-fold in a rate at 280 °C), and by far more with bulky ligands, so it's shifted to match a like calculated state where there is one. For a bulky precursor that is bonded or reacting on an insulator's layer, that shift instead comes from fits of ours to how tightly its structure is held, made on about 4,000 calculated states. With each face left out in turn, they miss those states' thermal part by 5% on average (about threefold in a rate at 250 °C). They're less sure in the most crowded states, and at a top that is no saddle. On a conductor's layer the same fits are used, and are less sure, since they were made on insulators. They're corrected there by half of their mean miss on the clean face, for that precursor or else for others. Every site is taken to cover 0.2 nm², to match the calculated one, to ignore its neighbours and to trap each molecule that strikes it while it's empty. Desorption follows from that by detailed balance. “At once” marks a constant over kT/h, about 10¹³ s⁻¹, where this theory fails and no spread is given. A reaction's rate is how fast an unreacted site is converted for good, if that were its only reaction. A product can fall back until its by-product leaves, or until a further step uses it up, which is assumed to take a second. Only the time that a site spends unreacted is counted, so a rate can exceed that step's. A layer's group that leaves as a molecule counts as lost only once it's in the gas. An H atom that splits off an arriving molecule on a metal is assumed not to return. The rate includes the wait for a molecule, so it can't exceed the collisions, and methods that all reach that limit may still differ on the barrier. Tunnelling, other conformers and a weakly bound molecule's free gliding are left out, so the spread isn't the whole error. These are single steps on an ideal face, and not rates of growth.", "celsius": [150, 250, 350], "pressures_Pa": {"precursor": 10, "inhibitor": 100, "co-reactant": 100}}, "surfaces": {"Cu(111)": {"is": "bare Cu(111)", "work_function_eV": {"r²SCAN+rVV10": 4.93}}, "Al₂O₃": {"is": "amorphous Al₂O₃ with 7.2 OH per nm²", "note": "This is one patch of 1.1 nm² of one glass, whose sites differ from each other and from other patches'.", "slab's_band_edges_from_the_vacuum_eV": {"r²SCAN+rVV10": {"highest_filled": -6.72, "lowest_empty": -2.14}, "HSE06-D3(BJ)": {"highest_filled": -7.6, "lowest_empty": -1.92}}}}, "precursor_on_the_clean_surfaces": {"Cu(111)": {"cell": "0.88 nm², 64 atoms before the gas, 4×4 k-points and 510 eV", "whole_molecule": {"held_by": "3 bonds between its Al and the face's Cu and 1 bond between its C and the face's Cu", "shortest_distances_Å": {"its Al to the face's Cu": 2.52, "its C to the face's Cu": 2.2}, "its_most_stretched_bond": "Al–C, by 9%", "binding_energy_eV": {"r²SCAN+rVV10": -1.1, "rev-vdW-DF2": -0.74, "optB88-vdW": -0.77, "spread": "0.36 eV (33%)"}, "vibrations": "calculated", "desorption": {"log10_prefactor_per_second_at_250_C": 17.0, "log10_rate_constant_per_second": {"r²SCAN+rVV10": [4.9, 7.2, 8.8], "rev-vdW-DF2": [9.2, 10.7, 11.7], "optB88-vdW": [8.8, 10.4, 11.5], "spread": [4.3, 3.5, 2.9]}}}, "fastest_reaction_by_r²SCAN+rVV10_at_250_C": {"equation": "AlMe₃ → C₃H₈Al* + H*, by C–H scission", "doubts": ["Some of these results are doubtful; see the notes after them."], "sort": "scission of one of its C–H bonds", "lengths_at_its_top_Å": {"C–H, parting": 1.67}, "bader_charge_of_the_gas's_atoms_at_its_end_e": -0.49, "reaction_energy_eV": {"r²SCAN+rVV10": -0.92, "rev-vdW-DF2": -0.43, "optB88-vdW": -0.37, "spread": "0.55 eV (60%)"}, "vibrations": "calculated", "log10_prefactor_per_second_at_250_C": 12.5, "notes_on_the_results": {"doubts": ["By r²SCAN+rVV10 at 250 °C its H could return within a second, so its rate holds only if that H is carried off."]}}, "other_reactions": [{"equation": "AlMe₃ → AlMe₂* + Me*", "doubts": ["Some of these results are doubtful; see the notes after them."], "r²SCAN+rVV10": {"reaction_energy_eV": -1.12}, "notes_on_the_results": {"doubts": ["At 250 °C its product mostly falls back.", "Another proposed path, which might be lower, came to nothing in DFT."]}}]}, "Al₂O₃": {"doubts": ["Some of these results are doubtful; see the notes after them."], "whole_molecule": {"held_by": "1 bond between its Al and the face's O", "shortest_distances_Å": {"its Al to the face's O": 1.9}, "bader_charge_of_the_bound_molecule_e": 0.04, "binding_energy_eV": {"r²SCAN+rVV10": -1.9, "rev-vdW-DF2": -1.61, "optB88-vdW": -1.78, "HSE06-D3(BJ)": -1.93, "ωB97M-V": -1.89, "spread": "0.32 eV (17%)"}, "vibrations": "calculated", "desorption": {"log10_prefactor_per_second_at_250_C": 18.7, "log10_rate_constant_per_second": {"r²SCAN+rVV10": [-2.3, 1.7, 4.4], "rev-vdW-DF2": [1.2, 4.5, 6.8], "optB88-vdW": [-0.9, 2.9], "HSE06-D3(BJ)": [-2.7, 1.4, 4.2], "ωB97M-V": [-2.2, 1.8, 4.5]}}}, "fastest_reaction_by_r²SCAN+rVV10_at_250_C": {"equation": "O–H* + AlMe₃ → O–AlMe₂* + CH₄", "doubts": ["Some of these results are doubtful; see the notes after them."], "sort": "exchange of its Me with the face's O–H", "lengths_at_its_top_Å": {"O–H, parting": 1.27, "Al–C, parting": 2.11, "H–C, forming": 1.4, "Al–O, forming": 3.12}, "reaction_energy_with_the_by_product_in_the_gas_eV": {"r²SCAN+rVV10": -3.37, "rev-vdW-DF2": -3.1, "optB88-vdW": -3.31, "HSE06-D3(BJ)": -3.34, "ωB97M-V": -3.35, "spread": "0.27 eV (8%)"}, "desorption_barrier_of_the_by_product_eV": {"r²SCAN+rVV10": 0.2, "rev-vdW-DF2": 0.19, "optB88-vdW": 0.27, "HSE06-D3(BJ)": 0.23, "ωB97M-V": 0.22, "spread": "0.08 eV (40%)"}, "vibrations": "calculated", "log10_prefactor_per_second_at_250_C": 12.8, "notes_on_the_results": {"doubts": ["Another proposed path, which might be lower, came to nothing in DFT."]}}, "other_reactions": [{"equation": "AlMe₃ → AlMe₂* + Me*", "doubts": ["Some of these results are doubtful; see the notes after them."], "r²SCAN+rVV10": {"reaction_energy_eV": -1.95}, "notes_on_the_results": {"doubts": ["At 250 °C its product mostly falls back.", "Its reaction energy is that of a lower form of the product, to which no way was calculated."]}}], "notes_on_the_results": {"doubts": ["One of the face's protons moved to, or well towards, another atom under the bound molecule. The binding includes that, and no barrier to it was searched for."]}}}, "inhibitor_on_the_clean_surfaces": {"Cu(111)": {"cell": "0.88 nm², 64 atoms before the gas, 4×4 k-points and 540 eV", "whole_molecule": {"held_by": "1 bond between its O and the face's Cu", "shortest_distances_Å": {"its O to the face's Cu": 2.08}, "bader_charge_of_the_bound_molecule_e": -0.03, "binding_energy_eV": {"r²SCAN+rVV10": -0.67, "rev-vdW-DF2": -0.47, "optB88-vdW": -0.52, "spread": "0.20 eV (30%)"}, "vibrations": "calculated", "desorption": {"log10_prefactor_per_second_at_250_C": 16.1, "log10_rate_constant_per_second": {"r²SCAN+rVV10": [9.0, 10.4, 11.3], "rev-vdW-DF2": [11.4, 12.3, 12.9], "optB88-vdW": [10.8, 11.8, 12.5], "spread": [2.4, 1.9, 1.6]}}}, "fastest_reaction_by_r²SCAN+rVV10_at_250_C": {"equation": "AcOH → OAc* + H*, by O–H scission", "doubts": ["Some of these results are doubtful; see the notes after them."], "sort": "scission of its O–H bond", "lengths_at_its_top_Å": {"O–H, parting": 1.51}, "bader_charge_of_the_gas's_atoms_at_its_end_e": -0.95, "reaction_energy_eV": {"r²SCAN+rVV10": -1.16, "rev-vdW-DF2": -0.72, "optB88-vdW": -0.79, "spread": "0.44 eV (38%)"}, "vibrations": "calculated", "log10_prefactor_per_second_at_250_C": 13.1, "notes_on_the_results": {"doubts": ["By r²SCAN+rVV10 at 250 °C its H could return within a second, so its rate holds only if that H is carried off."]}}, "other_reactions": [{"equation": "AcOH → C₂H₃O₂* + H*, by C–H scission", "r²SCAN+rVV10": {"reaction_energy_eV": -0.23}}]}, "Al₂O₃": {"doubts": ["Some of these results are doubtful; see the notes after them."], "whole_molecule": {"held_by": "1 bond between its O and the face's Al and 1 hydrogen bond between its H and the face's O", "shortest_distances_Å": {"its O to the face's Al": 1.88, "its H to the face's O": 1.4}, "its_most_stretched_bond": "O–H, by 12%", "bader_charge_of_the_bound_molecule_e": -0.08, "binding_energy_eV": {"r²SCAN+rVV10": -1.5, "rev-vdW-DF2": -1.32, "optB88-vdW": -1.42, "HSE06-D3(BJ)": -1.42, "ωB97M-V": -1.42, "spread": "0.18 eV (12%)"}, "vibrations": "calculated", "desorption": {"log10_prefactor_per_second_at_250_C": 18.4, "log10_rate_constant_per_second": {"r²SCAN+rVV10": [1.2, 4.5, 6.7], "rev-vdW-DF2": [3.3, 6.2, 8.1], "optB88-vdW": [2.2, 7.4], "HSE06-D3(BJ)": [2.2, 7.4], "ωB97M-V": [2.2, 7.4]}}}, "fastest_reaction_by_r²SCAN+rVV10_at_250_C": {"equation": "OH* + AcOH → OAc* + H₂O", "sort": "condensation of its O–H with the face's O–H group", "lengths_at_its_top_Å": {"O–H, parting": 1.03, "H–O, forming": 1.53, "Al–O, forming": 2.64}, "reaction_energy_with_the_by_product_in_the_gas_eV": {"r²SCAN+rVV10": -0.63, "rev-vdW-DF2": -0.54, "optB88-vdW": -0.62, "HSE06-D3(BJ)": -0.71, "ωB97M-V": -0.67, "spread": "0.17 eV (27%)"}, "the_same_with_the_product_settled_to_a_lower_form_which_the_rates_do_not_use_eV": {"r²SCAN+rVV10": -0.81, "rev-vdW-DF2": -0.67, "optB88-vdW": -0.75, "HSE06-D3(BJ)": -0.77, "ωB97M-V": -0.9, "spread": "0.23 eV (28%)"}, "desorption_barrier_of_the_by_product_eV": {"r²SCAN+rVV10": 0.39, "rev-vdW-DF2": 0.35, "optB88-vdW": 0.35, "HSE06-D3(BJ)": 0.23, "ωB97M-V": 0.24, "spread": "0.16 eV (41%)"}, "vibrations": "calculated and estimated", "log10_prefactor_per_second_at_250_C": 13.4}, "other_reactions": [{"equation": "AcOH → OAc* + H*, by O–H scission", "doubts": ["Some of these results are doubtful; see the notes after them."], "r²SCAN+rVV10": {"reaction_energy_eV": -1.46}, "notes_on_the_results": {"doubts": ["At 250 °C its product mostly falls back.", "Its top is a saddle that a separate search of ours found, and wasn't converged again here.", "Its reaction energy is that of a lower form of the product, to which no way was calculated."]}}], "notes_on_the_results": {"doubts": ["One of the face's protons moved to, or well towards, another atom under the bound molecule. The binding includes that, and no barrier to it was searched for."]}}}, "inhibitor_layers": {"Cu(111)": {"form": "a layer of C₂H₃O₂ from AcOH, held by O–Cu bonds (AcOH → C₂H₃O₂* + ½ H₂)", "molecules_in_the_cell": 10, "molecules_per_nm2": 6.7, "height_Å": 4.5, "bonds_to_the_face": {"O–Cu": {"for_each_molecule": 2.2, "mean_Å": 2.01}}, "share_of_the_face_hidden_from_above": 0.97, "widest_opening_from_above_Å": 0.6, "widest_opening_with_one_missing_Å": 2.1, "energy_of_adding_the_first_eV": {"r²SCAN+rVV10": -0.81, "rev-vdW-DF2": -0.52, "optB88-vdW": -0.62, "spread": "0.29 eV (36%)"}, "loss_by_heat": {"equation": "C₂H₃O₂* → C₂H₃O* + O*", "doubts": ["An acid's layer on a metal may also decompose by C–H scission, which wasn't searched, and so may go far sooner than this.", "Some of these results are doubtful; see the notes after them."], "reaction_energy_eV": {"r²SCAN+rVV10": 2.23, "rev-vdW-DF2": 2.28, "optB88-vdW": 2.32, "spread": "0.09 eV (4%)"}, "vibrations": "calculated and estimated", "notes_on_the_results": {"doubts": ["By r²SCAN+rVV10 at 250 °C its product mostly falls back, so its rate of crossing is an upper limit on its decomposing by this path.", "In C₂H₃O₂* → C₂H₃O* + O* nothing was followed to the gas. Its products lie where the path ended, which may be far above their lowest places. So the molecule may decompose nearly as fast as it crosses that top.", "At the top of C₂H₃O₂* → CH₃* + CO₂ one of the face's Cu atoms is pulled 3.0 Å out of it. The top's energy includes that, so it isn't the reaction's on a flat face."]}}, "loss_by_H₂O": {"equation": "C₂H₃O₂* + H₂O → AcOH + OH*", "doubts": ["Some of these results are doubtful; see the notes after them."], "reaction_energy_with_the_by_product_in_the_gas_eV": {"r²SCAN+rVV10": 0.68, "rev-vdW-DF2": 0.58, "optB88-vdW": 0.72, "spread": "0.14 eV (21%)"}, "vibrations": "calculated", "log10_rate_per_molecule_per_second": {"r²SCAN+rVV10": [-0.4, 0.9, 1.3], "rev-vdW-DF2": [-1.0, -0.6, -0.3], "optB88-vdW": [-1.1, -0.4, -0.1], "spread": [0.7, 1.5, 1.6]}, "notes_on_the_results": {"doubts": ["This is of H₂O's binding. The face has rearranged under the bound molecule, in that 2 of its Cu–O bonds parted. The binding includes that, and no barrier to it was searched for."]}}}, "Al₂O₃": {"form": "a layer of C₂H₃O₂ from AcOH, held by O–Al bonds, in place of some of the face's OH (AcOH + OH* → C₂H₃O₂* + H₂O)", "height_Å": 2.7, "bonds_to_the_face": {"O–Al": {"for_each_molecule": 1.7, "mean_Å": 1.9}}, "hydrogen_bonds": {"the face's O–H to its O": {"for_each_molecule": 0.3, "mean_Å": 1.66}}, "share_of_the_face_hidden_from_above": 0.86, "widest_opening_from_above_Å": 1.9, "widest_opening_with_one_missing_Å": 3.0, "face's_protons_left_in_the_cell": {"O–H": 2}, "energy_of_adding_the_first_eV": {"r²SCAN+rVV10": -0.81, "rev-vdW-DF2": -0.65, "optB88-vdW": -0.74, "HSE06-D3(BJ)": -0.77, "ωB97M-V": -0.88, "spread": "0.23 eV (28%)"}, "loss_by_heat": {"equation": "C₂H₃O₂* + H* → AcOH", "doubts": ["Some of these results are doubtful; see the notes after them."], "reaction_energy_with_the_by_product_in_the_gas_eV": {"r²SCAN+rVV10": 1.82, "rev-vdW-DF2": 1.57, "optB88-vdW": 1.78, "HSE06-D3(BJ)": 1.63, "ωB97M-V": 1.86, "spread": "0.29 eV (16%)"}, "vibrations": "calculated and estimated", "notes_on_the_results": {"doubts": ["Its top has no imaginary vibration among the atoms that were moved, so it's very flat, or needs more of the face to move.", "Bonds other than its own changed too, and the energies include that.", "The step C₂H₃O₂* + H* → AcOH uses up a cell's 2 remaining acidic H, so by itself it can take at most 2 of its 6 molecules, and only thins the layer.", "The layer is crowded, in that its weakest molecule gains 1.1 eV less than a lone one in r²SCAN+rVV10. Any one molecule's loss can relieve that, so a fast loss may only thin the layer."]}}, "loss_by_H₂O": {"equation": "C₂H₃O₂* + H₂O → AcOH + OH*", "doubts": ["Where a top has no imaginary vibration, its softest one is taken as the reaction's.", "Some of these results are doubtful; see the notes after them."], "reaction_energy_with_the_by_product_in_the_gas_eV": {"r²SCAN+rVV10": 0.37, "rev-vdW-DF2": 0.3, "optB88-vdW": 0.41, "HSE06-D3(BJ)": 0.38, "ωB97M-V": 0.43, "spread": "0.13 eV (35%)"}, "vibrations": "calculated", "log10_rate_per_molecule_per_second": {"r²SCAN+rVV10": [-3.2, -2.4, -1.9], "rev-vdW-DF2": [-4.2, -3.3], "optB88-vdW": [-4.7, -3.6, -2.9], "HSE06-D3(BJ)": [-5.1, -4.0, -3.2], "ωB97M-V": [-3.8, -2.9, -2.3]}, "notes_on_the_results": {"doubts": ["A stretch of its way has no located saddle, and a higher one may lie there.", "Its top has no imaginary vibration among the atoms that were moved, so it's very flat, or needs more of the face to move.", "The layer is crowded, in that its weakest molecule gains 1.1 eV less than a lone one in r²SCAN+rVV10. Any one molecule's loss can relieve that, so a fast loss may only thin the layer."]}}, "notes_on_the_results": {"doubts": ["At 200 °C, with the inhibitor at 100 Pa and what it gives off at 0.1 Pa, this layer's free energy is up to 0.5 eV a cell above that of a layer of 4 molecules, by r²SCAN+rVV10 and a lone molecule's thermal terms. So it would fill only with more of the inhibitor, or less of that gas."]}}}, "precursor_on_a_full_layer": {"Cu(111)": {"not_searched": ["The products of scission of one of its C–H bonds didn't keep their bonds as DFT relaxed them."], "whole_molecule": {"held_by": "no bond or hydrogen bond, going by distances", "shortest_distances_Å": {"its Al to an inhibitor's C": 3.13}, "height_of_its_Al_above_the_undisturbed_layer's_highest_heavy_atom_Å": 2.8, "bader_charge_of_the_bound_molecule_e": 0.01, "binding_energy_eV": {"r²SCAN+rVV10": -0.38, "rev-vdW-DF2": -0.33, "optB88-vdW": -0.48, "spread": "0.15 eV (39%)"}, "vibrations": "estimated", "desorption": {"log10_rate_constant_per_second": {"r²SCAN+rVV10": [12.7, "at once", "at once"], "rev-vdW-DF2": ["at once", "at once", "at once"], "optB88-vdW": [11.5, 12.4, 12.9]}}}}, "Al₂O₃": {"not_searched": ["The products of scission of its Al–Me bond didn't keep their bonds as DFT relaxed them."], "whole_molecule": {"held_by": "bonding of its Al to an inhibitor's O", "shortest_distances_Å": {"its Al to an inhibitor's O": 1.93}, "height_of_its_Al_above_the_undisturbed_layer's_highest_heavy_atom_Å": 1.3, "bader_charge_of_the_bound_molecule_e": 0.02, "binding_energy_eV": {"r²SCAN+rVV10": -1.34, "rev-vdW-DF2": -1.13, "optB88-vdW": -1.3, "HSE06-D3(BJ)": -1.28, "ωB97M-V": -1.35, "spread": "0.22 eV (16%)"}, "vibrations": "estimated", "desorption": {"log10_prefactor_per_second_at_250_C": 17.7, "log10_rate_constant_per_second": {"r²SCAN+rVV10": [3.2, 6.0, 7.9], "rev-vdW-DF2": [5.8, 8.1, 9.6], "optB88-vdW": [3.7, 6.4, 8.2], "HSE06-D3(BJ)": [4.0, 6.6, 8.4], "ωB97M-V": [3.1, 5.9, 7.8], "spread": [2.7, 2.2, 1.8]}}}, "notes_on_the_results": {"doubts": ["The search met a form of the layer that lies 0.28 eV below the one that it was given, and its energies count from that."]}}}, "precursor_on_a_layer_with_one_molecule_missing": {"Cu(111)": {"doubts": ["Some of these results are doubtful; see the notes after them."], "whole_molecule": {"held_by": "bonding of its Al to an inhibitor's O", "shortest_distances_Å": {"its Al to an inhibitor's O": 1.89}, "height_of_its_Al_above_the_undisturbed_layer's_highest_heavy_atom_Å": -0.4, "bader_charge_of_the_bound_molecule_e": 0.16, "binding_energy_eV": {"r²SCAN+rVV10": -1.25, "rev-vdW-DF2": -0.82, "optB88-vdW": -1.03, "spread": "0.43 eV (34%)"}, "vibrations": "estimated", "desorption": {"log10_prefactor_per_second_at_250_C": 19.3, "log10_rate_constant_per_second": {"r²SCAN+rVV10": [5.6, 8.3, 10.0], "rev-vdW-DF2": [10.7, 12.4, "at once"], "optB88-vdW": [8.3, 10.4, 11.8], "spread": [5.1, 4.1, null]}}}, "fastest_reaction_by_r²SCAN+rVV10_at_250_C": {"equation": "[C₂H₃O₂]* + AlMe₃ → Me* + [C₂H₃O₂]AlMe₂*, where the inhibitor's group is in square brackets", "sort": "an attack at the O that anchors the inhibitor, with a ligand going to the face's Cu", "lengths_at_its_top_Å": {"Al–C, parting": 2.5, "Al–O, forming": 2.59}, "reaction_energy_eV": {"r²SCAN+rVV10": -2.14, "rev-vdW-DF2": -1.84, "optB88-vdW": -2.03, "spread": "0.30 eV (14%)"}, "vibrations": "estimated", "log10_prefactor_per_second_at_250_C": 12.0}, "other_reactions": [{"equation": "AlMe₃ → C₃H₈Al* + H*, by C–H scission", "doubts": ["Some of these results are doubtful; see the notes after them."], "r²SCAN+rVV10": {"reaction_energy_eV": -0.78}, "notes_on_the_results": {"doubts": ["The search moved inhibitors by up to 1.5 Å across the face, and the energies include that. No barrier to those moves was calculated, so the layer may block more than this shows."]}}], "notes_on_the_results": {"doubts": ["The search moved inhibitors by up to 2.6 Å across the face, and the energies include that. No barrier to those moves was calculated, so the layer may block more than this shows."]}}, "Al₂O₃": {"whole_molecule": {"held_by": "bonding of its Al to an inhibitor's O", "shortest_distances_Å": {"its Al to an inhibitor's O": 1.93}, "height_of_its_Al_above_the_undisturbed_layer's_highest_heavy_atom_Å": -0.5, "bader_charge_of_the_bound_molecule_e": 0.02, "binding_energy_eV": {"r²SCAN+rVV10": -1.5, "rev-vdW-DF2": -1.25, "optB88-vdW": -1.51, "HSE06-D3(BJ)": -1.47, "ωB97M-V": -1.53, "spread": "0.28 eV (19%)"}, "vibrations": "estimated", "desorption": {"log10_prefactor_per_second_at_250_C": 17.8, "log10_rate_constant_per_second": {"r²SCAN+rVV10": [1.3, 4.5, 6.6], "rev-vdW-DF2": [4.3, 6.9, 8.7], "optB88-vdW": [1.3, 4.4, 6.6], "HSE06-D3(BJ)": [1.7, 4.8, 6.8], "ωB97M-V": [1.0, 4.2, 6.4], "spread": [3.3, 2.7, 2.3]}}}, "fastest_reaction_by_r²SCAN+rVV10_at_250_C": {"equation": "O–H* + AlMe₃ → O–AlMe₂* + CH₄", "doubts": ["Some of these results are doubtful; see the notes after them."], "sort": "exchange of its Me with the face's O–H", "lengths_at_its_top_Å": {"O–H, parting": 1.32, "Al–C, parting": 2.1, "H–C, forming": 1.33, "Al–O, forming": 2.97}, "reaction_energy_with_the_by_product_in_the_gas_eV": {"r²SCAN+rVV10": -2.14, "rev-vdW-DF2": -2.04, "optB88-vdW": -2.29, "HSE06-D3(BJ)": -2.27, "ωB97M-V": -2.15, "spread": "0.25 eV (12%)"}, "desorption_barrier_of_the_by_product_eV": {"r²SCAN+rVV10": 0.13, "rev-vdW-DF2": 0.11, "optB88-vdW": 0.17, "HSE06-D3(BJ)": 0.13, "ωB97M-V": 0.14, "spread": "0.06 eV (46%)"}, "vibrations": "calculated and estimated", "log10_prefactor_per_second_at_250_C": 11.5, "notes_on_the_results": {"doubts": ["Its saddle wasn't followed down to the reactants and the products.", "The search met a form of the layer that lies 0.39 eV below the one that it was given, and its energies count from that.", "The search moved inhibitors by up to 3.3 Å across the face, and the energies include that. No barrier to those moves was calculated, so the layer may block more than this shows.", "Other bonds changed too, or an inhibitor was pushed up, and the energies include that."]}}, "other_reactions": [{"equation": "[C₂H₃O₂]* + AlMe₃ → Me* + [C₂H₃O₂]AlMe₂*, where the inhibitor's group is in square brackets", "doubts": ["Some of these results are doubtful; see the notes after them."], "r²SCAN+rVV10": {"reaction_energy_eV": -0.4}, "notes_on_the_results": {"doubts": ["At 250 °C its product mostly falls back.", "Its product's acid group has another O that could also bond to the Al. That chelate wasn't searched for, and may be lower.", "The search met a form of the layer that lies 0.59 eV below the one that it was given, and its energies count from that.", "Other bonds changed too, or an inhibitor was pushed up, and the energies include that."]}}], "notes_on_the_results": {"doubts": ["The search met a form of the layer that lies 0.39 eV below the one that it was given, and its energies count from that."]}}}, "comparison": {"about": "These are calculated steps on ideal slabs, and no forecast of whether or where a film grows, even where the methods agree. A rule that we built on such steps called 22 of 50 published cases of selective deposition rightly (44%), where always saying “no selectivity” gets 25. What follows comes from the same states as the rates above. The precursor's uptake is how often an empty site gains it for at least a second. Where the bound molecule stays that long, every collision is assumed to count, less any that a calculated saddle before that state turns back. Otherwise it's the collisions times the chance of its likeliest reaction that leaves its central atom there. It has a range where a product can fall back or carry that atom off, or where the whole molecule, if it ignored its neighbours, would fill most sites but leaves within a second, as the further step that uses that state up takes a second or no time. Where r²SCAN+rVV10 has a by-product leave within that second, its calculated exit is the further step, and gives no range. By our own criterion the inhibitor stays where a lone molecule takes the layer's form within 100 s at 100 Pa, and then can't return to the gas within a second. A form that loses an H to a metal, or an acidic one to a bare metallic nitride's N or a metal's adsorbed O (whose hop to the metal is assumed), stays instead unless it's over 0.2 eV uphill in free energy, with that H adsorbed or gone as H₂ at 0.1 Pa, and always where we lack the H's energy. The layer is then taken to be complete, unless heat removes one of its molecules, or takes one over the top of a scission on a metal (other than a β hydrogen's), within a second, which may only thin it, and the precursor then has no rate. Nor has it where a form that wouldn't last crosses such a top, or loses one of two fragments other than H, sooner than it returns to the gas. Otherwise, where no form stays the surface is taken to be clean, though a few molecules may still break there, and where only another form does, whose layer wasn't calculated, the precursor has no rate. A layer is full by our own cut-off on what a further molecule gains, and a missing molecule's site is as it was before the inhibitor came. Further bonds, cross-links and reactions of a molecule's leftover ligands are left out, and only a few sorts of loss were searched. A form that has given off a by-product is assumed not to return, though on a hydroxylated oxide it might, by taking a neighbouring OH's proton.", "the_inhibitor's_fate": {"Cu(111)": {"note": "These leave out a possible way of decomposing, which wasn't searched.", "r²SCAN+rVV10": ["stays", "stays", "stays"], "rev-vdW-DF2": ["stays", "stays", "stays but may not fill its layer"], "optB88-vdW": ["stays", "stays", "stays"]}, "Al₂O₃": {"rev-vdW-DF2": ["stays but may not fill its layer", "stays but may not fill its layer", "stays but may not fill its layer"], "optB88-vdW": ["stays but may not fill its layer", "stays but may not fill its layer", "stays but may not fill its layer"], "ωB97M-V": ["stays but may not fill its layer", "stays but may not fill its layer", "stays but may not fill its layer"]}}, "log10_of_the_precursor's_uptake_on_Cu(111)_over_that_on_Al₂O₃": {"without the inhibitor": {"r²SCAN+rVV10": ["-2.6 to 0.0", "-3.0 to 0.0", "-3.2 to 0.0"], "rev-vdW-DF2": ["-7.6 to 0.0", "-7.1 to -0.1", "-6.6 to -0.5"], "optB88-vdW": ["-8.7 to 0.0", "-7.9 to -0.2", "-7.4 to -0.5"], "spread": [6.1, 4.9, 4.2]}}, "at_250_C": {"the inhibitor": "By r²SCAN+rVV10, on Cu(111) the inhibitor stays, and on Al₂O₃ it stays but may not fill its layer. On Cu(111) the layer's form lasts only if the H that it loses is carried off. On Cu(111) H₂O removes a better-held molecule of the layer in about 10^-1 s (C₂H₃O₂* + H₂O → AcOH + OH*, +0.7 eV). What that leaves can differ from the calculated gap. On Cu(111) the layer may decompose far sooner than calculated, by a scission that wasn't searched. On Al₂O₃ H₂O removes a better-held molecule of the layer in very roughly 10^2 s (C₂H₃O₂* + H₂O → AcOH + OH*, +0.4 eV), which may only thin it, as it's crowded. What that leaves can differ from the calculated gap. On Al₂O₃ the full layer's free energy is up to 0.4 eV a cell above that of 4 of its 6 molecules, with its by-product at 0.1 Pa, so it may not fill. The film's own surface is like Al₂O₃, so in this model further doses of the inhibitor would fare on the film as they do there.", "without the inhibitor": "By r²SCAN+rVV10, on Cu(111) the precursor is taken up by reacting (AlMe₃ → C₃H₈Al* + H*, by C–H scission), at about 10^1 s⁻¹, or at about 10^4 s⁻¹ if the product of another path (AlMe₃ → AlMe₂* + Me*), which can fall back, is used up at once. On Cu(111) that holds only if the H that it loses doesn't return. On Al₂O₃ the precursor is taken up by reacting (O–H* + AlMe₃ → O–AlMe₂* + CH₄), at about 10^4 s⁻¹. Its calculated uptake is left undecided between the two by all 3 methods. It's over 1 s⁻¹ on both by r²SCAN+rVV10."}}, "run_times": {"about": "Measured hours of all the calculations that this pair draws on, most of which other records share. A card is a GPU.", "programs": ["dft", "dft", "PET-MAD-S 1.6.0", "simple-dftd3 1.7"], "r²SCAN+rVV10": {"core_hours": 1240.35}, "rev-vdW-DF2": {"core_hours": 201.34}, "optB88-vdW": {"core_hours": 194.84}, "HSE06-D3(BJ)": {"core_hours": 29.69, "card_hours": 0.16}, "ωB97M-V": {"core_hours": 115.66, "card_hours": 0.25}, "searches, and other runs": {"core_hours": 874.5, "card_hours": 0.4}}}